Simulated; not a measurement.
{"formula": "Ti4V(PO4)6", "space_group": "R-3", "property": "effective masses", "method": {"name": "r²SCAN+U without spin–orbit coupling or phonons, as the bare bands' conductivity masses, averaged over each edge's carriers at 300 K", "program": "The DFT code and BoltzTraP2 26.3.1"}, "notes": ["A carrier's mass is the harmonic mean over directions.", "The distance to the next band is the least at one k-point, among the states within 0.1 eV of the edge.", "A density-of-states mass is that of one band with both spins which would hold as many carriers.", "The moments are held in their order, which a real crystal may have lost at 300 K. Another order, even of nearly the same energy, can halve or double a heavy mass.", "Values are capped at 50 mₑ. A heavier mass is only rough, and the interpolation's noise can make it far too light.", "These masses can depend strongly on the U, and with the same U two codes differed by a quarter in one of our tests. Real carriers in such a crystal may hop as small polarons, which are left out.", "Coordinates of k are in the reciprocal axes of the conventional cell.", "The remaining notes are on the crystal's structure and ground state.", "In our tests on oxides, the gap in r²SCAN with a U missed measured ones by 0.5 eV on average, and was about as often too wide as too narrow.", "r²SCAN+U can choose the wrong magnetic order, or give one to a crystal that really has none."], "caution": "Some of these results are doubtful; see the notes after them.", "values": {"electron_mass_mₑ": 15, "electron_masses_by_direction_mₑ": {"in the ab plane": 28, "along c": 7.8}, "electron_density_of_states_mass_mₑ": 8.6, "effective_density_of_conduction_states_at_300_K_per_cm3": 6.4e+20, "conduction_bottom_at": "Γ", "distance_to_the_next_conduction_band_of_its_spin_eV": 0.01, "distance_to_the_conduction_bottom_of_the_other_spin_eV": 0.04, "hole_mass_mₑ": "over 50", "hole_masses_by_direction_mₑ": {"in the ab plane": "over 50", "along c": "over 50"}, "hole_density_of_states_mass_mₑ": 20, "effective_density_of_valence_states_at_300_K_per_cm3": 2.3e+21, "valence_top_at": "zone-boundary point k = (0, 0.5, 1)", "distance_to_the_next_valence_band_of_its_spin_eV": 0.0, "distance_to_the_valence_top_of_the_other_spin_eV": 1.83}, "structure": {"cell": {"a": 8.583, "c": 20.738}, "sites": [["Ti", "6c", 0, 0, 0.1458], ["Ti", "6c", 0, 0, 0.3676], ["V", "3a", 0, 0, 0], ["P", "18f", 0.0067, 0.2911, 0.7465], ["O", "18f", 0.0102, 0.1917, 0.8079], ["O", "18f", 0.0123, 0.1922, 0.6871], ["O", "18f", 0.024, 0.197, 0.418], ["O", "18f", 0.0263, 0.8418, 0.9225]], "relaxed_in": "r²SCAN+U (U = 1.4 eV on Ti and 1 eV on V)", "starting_structure": "a guess, made by putting other elements into another crystal's structure, and relaxing or resizing it with learned potentials"}, "ground_state": {"method": "r²SCAN+U", "program": "dft", "energy_above_hull_meV_per_atom": 0, "magnetic_order": "ferromagnetic", "kind_of_order_is_decided_in_this_method": false}, "notes_on_the_results": {"notes": ["Holes, whose edge lies at the zone-boundary point k = (0, 0.5, 1): 210 mₑ in the ab plane and 81 along c, with a harmonic mean of 140. Their density-of-states mass, that of one band with both spins which would hold as many carriers as all their valleys do, is 20.1 mₑ. At the edge's own wavevector, the next band of its spin lies 0.04 eV lower. Among the states within 0.1 eV of the edge, that vertical distance falls to zero. The other spin's edge lies about 1.83 eV lower.", "The gap of these bands, 1.31 eV, is well under HSE06's, 2.21, but HSE06 can overstate the gaps of such compounds, so either may be the nearer.", "A check of the slopes at some points suggests that the interpolation makes the holes about 9% too heavy.", "The remaining notes are on the crystal's structure and ground state.", "The magnetic order is undecided, since the lowest states are too close to rank with confidence. The spins lie 8.5 Å or more apart and hardly couple, so they would be paramagnetic at all but the lowest temperatures."], "on_the_method": {"known_error": "We have no test on magnets or on bands as narrow as its electrons' and holes', whose masses depend strongly on the functional and the U, and whose real carriers often hop as small polarons."}}, "run_times": {"this_property": ["r²SCAN+U single point with band energies, 5 runs (35 atoms, 128 k-points, spin-polarised): from 22 s (bands at 1 k-point) to 2.4 min (bands at 320 k-points) on 16 vCPUs (AMD EPYC), summing to 6.7 min.", "BoltzTraP2, band interpolation and Boltzmann transport (35 atoms, 17 bands, 153 irreducible k-points): 6 s on 4 vCPUs (AMD EPYC).", "Together these used 1.8 vCPU-hours."]}}